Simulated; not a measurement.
{"formula": "KSc(SO4)2", "space_group": "C2/m", "property": "spin–orbit splittings at the band edges", "method": {"name": "r²SCAN with spin–orbit coupling", "program": "dft", "known_error": "In our tests on 11 semiconductors with no atom heavier than tellurium, r²SCAN's split-off energies were typically 5% under the measured ones (in Carrier and Wei, arXiv:cond-mat/0403409), while its gaps are usually too narrow, and its spin splittings have had only one test against measurement (Sakano et al., arXiv:1205.3005)."}, "notes": ["The bands, and so the gap, were made self-consistent with spin–orbit coupling, with no atom moved.", "The crystal has an inversion, which with time reversal keeps every level twofold, so no band's spins are split.", "Coordinates of k are in the reciprocal axes of the conventional cell.", "The remaining notes are on the crystal's structure and ground state.", "The gap in r²SCAN is typically 20 to 30% too narrow, by our tests."], "caution": "The crystal's structure or ground state is in some doubt; see the notes after the results.", "structure": {"cell": {"a": 8.487, "b": 5.296, "c": 7.924, "beta": 94.02}, "sites": [["K", "2a", 0, 0, 0], ["Sc", "2c", 0, 0, 0.5], ["S", "4i", 0.3664, 0, 0.7127], ["O", "4i", 0.2352, 0, 0.5792], ["O", "4i", 0.3127, 0, 0.8818], ["O", "8j", 0.0346, 0.2726, 0.3135]], "relaxed_in": "r²SCAN", "starting_structure": "a calculated one from the Materials Project"}, "values": {"r²SCAN_gap_without_the_coupling_eV": 4.99, "r²SCAN_gap_with_the_coupling_eV": 4.99, "valence_top_at": "zone-boundary point k = (0, 0, 0.5)", "conduction_bottom_at": "zone-boundary point k = (1, 0, 0)", "valence_spin_splitting_meV": 0, "valence_spin_splitting_coefficient_α_eV_Å": 0, "conduction_spin_splitting_meV": 0, "conduction_spin_splitting_coefficient_α_eV_Å": 0}, "ground_state": {"method": "r²SCAN", "program": "dft", "energy_above_hull_meV_per_atom": 0, "magnetic_order": "none"}, "notes_on_the_results": {"notes": ["Without the coupling, neither edge is a threefold level that lies clear of the other bands, so no split-off energy is given.", "The remaining notes are on the crystal's structure and ground state.", "Learned potentials relaxed some other structures of this formula and put them higher, and DFT didn't calculate them, so one may still be lower."]}, "run_times": {"this_property": ["r²SCAN+SOC single point with band energies (12 atoms, 48 k-points, with a search for the band edges over many further k-points): 15 s on 16 vCPUs (Intel Xeon)."]}}